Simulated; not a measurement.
{"formula": "C12H16Cl2CuN4O8", "space_group": "P-1", "property": "magnetic ground state among collinear orders", "method": {"name": "r²SCAN+rVV10", "program": "dft", "known_error": "On insulators without a U in our tests, it told rightly whether a magnet has a net moment or is an antiferromagnet in 124 of 135, missed measured ordered moments by 0.4 μB on average, and gave an order to 9 of 22 that really have none. Its competing phases and elements may have used any of our builds. Put on one zero, their energies agreed within 0.13 meV per atom in nine of ten, but about one magnetic run in fifty ended in another state."}, "notes": ["The moments are spins alone, and a site's is that within a sphere whose radius is about 0.4 of its atom's shortest bond.", "A label such as N1 counts that element's sites, in the structure's order.", "Without a U, the gap in r²SCAN+rVV10 of a compound with moments on an open d shell can be several times too narrow."], "caution": "Some of these results are doubtful; see the notes after them.", "structure": {"cell": {"a": 7.564, "b": 7.759, "c": 7.763, "alpha": 106.01, "beta": 109.85, "gamma": 94.92}, "sites": [["N", "2i", 0.04, 0.8938, 0.7547], ["N", "2i", 0.1866, 0.2399, 0.1039], ["H", "2i", 0.0656, 0.6601, 0.2608], ["H", "2i", 0.112, 0.3323, 0.0565], ["H", "2i", 0.2103, 0.445, 0.6625], ["H", "2i", 0.3027, 0.0568, 0.8289], ["H", "2i", 0.3007, 0.2426, 0.0627], ["H", "2i", 0.3287, 0.9171, 0.5129], ["H", "2i", 0.3145, 0.4472, 0.3808], ["H", "2i", 0.3765, 0.2314, 0.369], ["Cu", "1a", 0, 0, 0], ["C", "2i", 0.0588, 0.7262, 0.4001], ["C", "2i", 0.0953, 0.3329, 0.5579], ["C", "2i", 0.1001, 0.246, 0.3781], ["C", "2i", 0.1906, 0.9482, 0.7153], ["C", "2i", 0.2052, 0.8683, 0.5394], ["C", "2i", 0.2584, 0.2998, 0.3172], ["O", "2i", 0.1662, 0.5928, -0.0052], ["O", "2i", 0.3167, 0.9045, 0.1613], ["O", "2i", 0.4456, 0.7109, 0.9605], ["O", "2i", 0.4648, 0.6733, 0.2596], ["Cl", "2i", 0.3498, 0.72, 0.0948]], "relaxed_in": "r²SCAN+rVV10", "starting_structure": "a measured one from the Crystallography Open Database"}, "values": {"magnetic_order": "ferromagnetic", "kind_of_order_is_decided_in_this_method": false, "net_moment_μB_per_formula_unit": 1.0, "magnetisation_T": 0.029, "site_moments_μB": {"N1": 0.06, "N2": 0.03, "Cu": 0.64}}, "ground_state": {"method": "r²SCAN+rVV10", "program": "dft", "energy_above_hull_meV_per_atom": 565}, "notes_on_the_results": {"notes": ["Its volume ends 6% smaller than in the measured structure from which it began. The calculation leaves out thermal and zero-point expansion.", "The magnetic order is undecided, since the lowest states are too close to rank with confidence. One of them has opposed spins and no net moment, and the values are for another. The spins lie 7.6 Å or more apart and hardly couple, so they would be paramagnetic at all but the lowest temperatures.", "This is the lowest state found from nine collinear starts. With the full k-points, and relaxed only where that promised a gain, the best other state, in which the share of Cu–Cu pairs that are opposed is all at 7.56 Å and half at 7.76 Å, lies within 0.1 meV per Cu of it."]}}